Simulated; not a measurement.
{"formula": "Li2MgTeSe4", "space_group": "Imma", "property": "electric field gradients and quadrupole couplings", "method": {"name": "r²SCAN", "program": "dft", "known_error": "In our tests on 74 crystals, 83 quadrupole couplings of various elements lay typically 10% from the measured ones, and within 25% four times in five, though small ones can be far off."}, "notes": ["The gradients are for atoms at rest. Vzz is the tensor's principal value of largest size. A coupling is the size of eQVzz/h, for the isotope's tabulated quadrupole moment Q (Stone, IAEA, INDC(NDS)-0833, 2021). A site's number counts its element's sites in the structure's order.", "Spin–orbit coupling is left out, which can move the gradients at and beside Te. In our tests it moved some heavy elements' by next to nothing, and Bi's in Bi₂Se₃ by over half."], "caution": "The crystal's structure or ground state is in some doubt; see the notes after the results.", "values": {"sites": {"Li1": {"Vzz_1e21_V_per_m2": -0.04, "asymmetry": 0.08, "isotope": "7Li", "quadrupole_coupling_size_MHz": 0.039, "highest_NQR_line_MHz": 0.019}, "Li2": {"Vzz_1e21_V_per_m2": 0.032, "asymmetry": 0.23, "isotope": "7Li", "quadrupole_coupling_size_MHz": 0.031, "highest_NQR_line_MHz": 0.016}, "Mg": {"Vzz_1e21_V_per_m2": 0.55, "asymmetry": 0.12, "Vzz_axis": "along c (towards a neighbouring Se)", "isotope": "25Mg", "quadrupole_coupling_size_MHz": 2.63, "highest_NQR_line_MHz": 0.788}, "Te": {"Vzz_1e21_V_per_m2": -9.46, "asymmetry": 0.17}, "Se1": {"Vzz_1e21_V_per_m2": 25.7, "asymmetry": 0.05}, "Se2": {"Vzz_1e21_V_per_m2": -26.1, "asymmetry": 0.05}}}, "structure": {"cell": {"a": 7.87, "b": 7.89, "c": 11.129}, "sites": [["Li", "4a", 0, 0, 0], ["Li", "4c", 0.25, 0.25, 0.25], ["Mg", "4d", 0.25, 0.25, 0.75], ["Te", "4b", 0, 0, 0.5], ["Se", "8h", 0, 0.0074, 0.7499], ["Se", "8i", 0.2472, 0.25, -0.0008]], "relaxed_in": "r²SCAN", "starting_structure": "a calculated one from the Alexandria database"}, "ground_state": {"method": "r²SCAN", "program": "dft", "energy_above_hull_meV_per_atom": 40, "magnetic_order": "none"}, "notes_on_the_results": {"notes": ["Among the atoms of Mg, Vzz lies along 2 different directions.", "The remaining notes are on the crystal's structure and ground state.", "Without spin–orbit coupling, a narrow gap in r²SCAN of a compound of Sb, Te, Hg or Tl can be too wide as well as too narrow."]}, "run_times": {"this_property": ["r²SCAN single point with electric field gradients (16 atoms, 5×5×5 k-mesh): 35 s on 4 vCPUs (Intel Xeon)."]}}